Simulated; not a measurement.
{"formula": "IrAs3", "space_group": "Im-3", "property": "relaxed structure and ground state", "method": {"name": "rVV10", "program": "VASP 6.6.1", "in_general": "The crystal is relaxed with density functional theory in VASP, a plane-wave PAW code, using rVV10, a nonlocal van der Waals functional, with spin. DFT starts from a learned potential's guess (PET-MAD or PET-OMat) where that lies near the starting structure, and from the starting structure too where the guess goes far. A few collinear magnetic orders are tried wherever a moment survives, and the relaxation keeps the starting symmetry unless such an order lowers it. All this is at 0 K, for perfectly ordered crystals, without zero-point energy, spin–orbit coupling or a Hubbard U. VASP gives the energies, forces and stresses, and our own optimiser moves the atoms and the cell, with the stress corrected for the finite cutoff."}, "values": {"volume_Å3_per_atom": 20.49, "density_g_per_cm3": 8.45, "formation_energy_eV_per_atom": -0.34, "band_gap_eV": 0.0, "magnetic_order": "none"}, "structure": {"cell": {"a": 8.687}, "sites": [["Ir", "8c", 0.25, 0.25, 0.25], ["As", "24g", 0, 0.1453, 0.3475]], "relaxed_in": "rVV10", "starting_structure": "a measured one from the Crystallography Open Database", "before_relaxation": {"space_group": "Im-3", "cell": {"a": 8.467}, "sites": [["Ir", "8c", 0.25, 0.25, 0.25], ["As", "24g", 0, 0.1454, 0.3477]]}}, "measured": ["Measured at an unlisted temperature: a = 8.467 Å (Acta Chemica Scandinavica A 28, 99, 1974; COD 9016517). The relaxed volume is 8.0% larger. In the measured cell, the relaxed fractional coordinates put every atom within 0.01 Å of its measured place."], "notes_on_the_results": {"notes": ["Relaxed IrAs₃: space group Im-3, 16 atoms in the primitive cell, 20.49 Å³ per atom, 8.45 g/cm³", "Neighbours: Ir has 6 As at 2.50 Å [IrAs₆ octahedron, angles 84 to 96°]. As has 2 Ir at 2.50 Å and 2 As at 2.52 and 2.65 Å.", "Formation energy: −0.340 eV per atom, from fcc Ir (space group Fm-3m) and grey As (space group R-3m).", "Magnetism: no moments survive from a start with parallel spins.", "Band gap (rVV10): none, or under 0.05 eV, as the valence and conduction bands touch or nearly do. The density of states at the Fermi level, averaged over about 0.1 eV, is under 0.02 per eV per atom."]}, "run_times": {"this_calculation": ["VASP, rVV10 single point, 2 runs (16 atoms): 51 s (3×3×3 k-mesh, spin-polarised, light settings) and 69 s (6×6×6 k-mesh) on 32 vCPUs.", "The learned potential PET-OMat, finite-difference Hessian to precondition DFT's relaxation (16 atoms): 8 s on 4 vCPUs (AMD EPYC).", "VASP, rVV10 relaxation (16 atoms, 4×4×4 k-mesh, 3 steps): 1.7 min on 32 vCPUs (AMD EPYC).", "VASP, rVV10 single point with band energies (16 atoms, 6×6×6 k-mesh, bands at 126 k-points): 4.1 min on 32 vCPUs (AMD EPYC).", "Together these used 4.2 vCPU-hours."]}}